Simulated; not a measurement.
{"formula": "HfTaN", "space_group": "P3m1", "property": "Bader charges", "method": {"name": "r²SCAN, with Bader's analysis of the density", "program": "our DFT code", "known_error": "In our tests on over 100 crystals, our DFT code's and VASP's mean charges of an element differed by 0.01 e in the median, and by about 0.3 e at most, in perchlorates, where our DFT code's match a calculation with all the electrons."}, "notes": ["A Bader charge is not an oxidation state: in a salt it's usually smaller, and in an alloy it also counts how the atoms share the space.", "Our own script averages the atoms' charges, and gives any maximum of the density on a bond between two like atoms of a non-metal or metalloid to those atoms.", "Electrons between the atoms, as in an electride, count as an atom's unless the density has a maximum there.", "The values leave out spin–orbit coupling."], "caution": "The crystal's structure or ground state is in some doubt; see the notes after the results.", "structure": {"cell": {"a": 3.139, "c": 5.014}, "sites": [["Hf", "1a", 0, 0, 0], ["Ta", "1b", "1/3", "2/3", 0.4901], ["N", "1c", "2/3", "1/3", 0.7397]], "relaxed_in": "r²SCAN", "starting_structure": "a calculated one from the Alexandria database"}, "values": {"mean_charges_e": {"Hf": 1.49, "Ta": 0.4, "N": -1.89}, "mean_basin_volumes_Å3": {"Hf": 13.5, "Ta": 18.4, "N": 10.9}}, "ground_state": {"method": "r²SCAN", "program": "our DFT code", "energy_above_hull_meV_per_atom": 78, "magnetic_order": "none"}, "notes_on_the_results": {"notes": ["The remaining notes are on the crystal's structure and ground state.", "Another structure of this formula, one from Alexandria in space group P4/nmm, lies 31 meV per atom below the crystal."]}, "run_times": {"this_property": ["Our DFT code, r²SCAN single point with Bader charges (3 atoms, 5,616 k-points): 27 s on 4 vCPUs (AMD EPYC)."]}}